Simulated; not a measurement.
{"formula": "Ti4WCo5", "space_group": "P4/mmm", "property": "orbital make-up of the electronic states", "method": {"name": "r²SCAN, with Löwdin's projections of the states", "program": "our DFT code", "known_error": "In our tests on 61 crystals, our DFT code and VASP agreed within 0.05 eV on a centre and 1 point on a share nine times in ten, but another choice of orbitals often changes a share by 10 to 60% of itself, and typically moves a centre by 0.1 eV, or by 0.3 for an early metal's d and 0.7 for a metal's p."}, "notes": ["Our DFT code projects the states on free atoms' orbitals, made orthogonal by Löwdin's method, and our own script averages over energy, so counts and shares are approximate.", "A shell's centre is the mean energy of the middle 80% of its filled states, over all its element's atoms, and its marks are the means around their 10% and 90% points. Its count includes its share of the bonds, so a formally empty shell has one too.", "Energies are from the Fermi level, and states are counted down to −12 eV, or −17 for Ti 3d and W 5d. A shell may have gaps between its marks, so its centre is a mean and needn't be a level. Weight in a distant band can pull a mark far out, and the centre too.", "Densities of states are of both spins, and are converged to about 5%, except beside narrow peaks and in dips. Those at the Fermi level are averaged over about 0.1 eV, so beside a steep edge they take in its tail.", "The rest of the states lies in shells that aren't named, such as most elements' outer s, or in no orbital, as between the atoms. Most metals' empty p shells aren't projected on, so their neighbours' counts and shares take in part of that weight.", "These states are calculated without spin–orbit coupling, which would split W 5d.", "The remaining notes are on the crystal's structure and ground state.", "r²SCAN puts the magnetic metals Cr, Fe and Co too low in energy beside many of their compounds, so one that has been made can seem unstable, most of all where that element is among its competing phases.", "r²SCAN can give a metal moments that are too large, or that the real one lacks, and can choose the wrong order."], "structure": {"cell": {"a": 2.993, "c": 14.928}, "sites": [["Ti", "2g", 0, 0, 0.2008], ["Ti", "2g", 0, 0, 0.4001], ["W", "1a", 0, 0, 0], ["Co", "1d", 0.5, 0.5, 0.5], ["Co", "2h", 0.5, 0.5, 0.1002], ["Co", "2h", 0.5, 0.5, 0.299]], "relaxed_in": "r²SCAN", "starting_structure": "a calculated one from the Alexandria database"}, "values": {"filled_shells": {"Ti 3d": {"electrons_per_atom": 2.9, "centre_eV": -2.36, "lower_mark_eV": -4.3, "upper_mark_eV": -0.5}, "W 5d": {"electrons_per_atom": 5.1, "centre_eV": -3.15, "lower_mark_eV": -5.4, "upper_mark_eV": -0.8}, "Co 3d": {"electrons_per_atom": 7.7, "centre_eV": -2.81, "lower_mark_eV": -4.3, "upper_mark_eV": -1.5}}, "states_at_the_fermi_level_per_eV_per_atom": 0.54, "mean_states_per_eV_per_atom_in_ranges_from_the_fermi_level": {"−1.5 to 0 eV": 0.64, "−0.3 to 0 eV": 0.48, "0 to 0.3 eV": 0.65, "0 to 1.5 eV": 1.33}, "shares_at_the_fermi_level_percent": {"Ti 3d": 58, "Co 3d": 17, "W 5d": 11, "the rest": 14}, "states_at_the_fermi_level_per_eV_per_atom_of_its_element": {"Ti 3d": 0.78, "W 5d": 0.58, "Co 3d": 0.19}}, "ground_state": {"method": "r²SCAN", "program": "our DFT code", "energy_above_hull_meV_per_atom": 37, "magnetic_order": "ferromagnetic"}, "notes_on_the_results": {"notes": ["Within 1.5 eV of the Fermi level the density of states, per eV and atom and averaged over about 0.1 eV, is highest (2.77) at +1.20 eV. Within 1.5 eV of the Fermi level it is lowest (0.42) at −0.60 eV."]}, "run_times": {"this_property": ["Our DFT code, r²SCAN single point with density of states (10 atoms, 432 k-points, 2,420-point k-mesh for the density of states, spin-polarised): 52 s on 16 vCPUs (Intel Xeon)."]}}